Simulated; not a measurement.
{"formula": "SrZr(AsO4)2", "space_group": "P-3m1", "property": "effective masses", "method": {"name": "r²SCAN without spin–orbit coupling or phonons, as the bare bands' conductivity masses, averaged over each edge's carriers at 300 K", "program": "The DFT code and BoltzTraP2 26.3.1", "known_error": "We have no test on bands as narrow as its holes', whose masses depend strongly on the functional, and whose real carriers often hop as small polarons, while in our tests the electrons' masses of 12 semiconductors were 8% off HSE06's."}, "notes": ["A carrier's mass is the harmonic mean over directions.", "The distance to the next band is the least at one k-point, among the states within 0.1 eV of the edge.", "The remaining notes are on the crystal's structure and ground state.", "The gap in r²SCAN is typically 20 to 30% too narrow, by our tests."], "structure": {"cell": {"a": 5.471, "c": 7.047}, "sites": [["Sr", "1a", 0, 0, 0], ["Zr", "1b", 0, 0, 0.5], ["As", "2d", "1/3", "2/3", 0.225], ["O", "2d", "1/3", "2/3", 0.9912], ["O", "6i", 0.1668, 0.8332, 0.3112]], "relaxed_in": "r²SCAN", "starting_structure": "a calculated one from the Alexandria database"}, "values": {"electron_mass_mₑ": 0.74, "electron_masses_by_direction_mₑ": {"in the ab plane": 0.54, "along c": 3.5}, "electron_density_of_states_mass_mₑ": 0.93, "effective_density_of_conduction_states_at_300_K_per_cm3": 2.2e+19, "conduction_bottom_at": "Γ", "distance_to_the_next_conduction_band_eV": 0.75, "hole_mass_mₑ": 5.1, "hole_masses_by_direction_mₑ": {"in the ab plane": 4.2, "along c": 8.7}, "hole_density_of_states_mass_mₑ": 5.9, "effective_density_of_valence_states_at_300_K_per_cm3": 3.6e+20, "valence_top_at": "K", "distance_to_the_next_valence_band_eV": 0.05}, "ground_state": {"method": "r²SCAN", "program": "dft", "energy_above_hull_meV_per_atom": 46, "magnetic_order": "none"}, "notes_on_the_results": {"notes": ["The remaining notes are on the crystal's structure and ground state.", "The crystal's relaxation began in space group P-3 with 12 atoms in the primitive cell, and ended within 0.03 Å of the higher symmetry of space group P-3m1."]}, "run_times": {"this_property": ["r²SCAN single point with band energies (12 atoms, 72 k-points, bands at 52 k-points): 12 s on 4 vCPUs (AMD EPYC).", "r²SCAN single point with band energies, 4 runs (12 atoms, 72 k-points): from 6 s (bands at 180 k-points) to 10 s (bands at 320 k-points) on 16 vCPUs (AMD EPYC), summing to 35 s.", "BoltzTraP2, band interpolation and Boltzmann transport (12 atoms, 4 bands, 485 irreducible k-points): 5 s on 4 vCPUs (Intel Xeon).", "Together these used 10 vCPU-minutes."]}}